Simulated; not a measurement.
{"formula": "SbTe3O8", "space_group": "Ia-3", "property": "relaxed structure and formation energy", "method": {"name": "r²SCAN", "program": "our DFT code", "known_error": "On oxides and halides in our tests, it missed measured formation enthalpies by 0.07 eV per atom and volumes by 1% on average. Its competing phases and elements may have used any of our builds. Put on one zero, their energies agreed within 0.13 meV per atom in nine of ten, but about one magnetic run in fifty ended in another state."}, "notes": ["A learned potential took the relaxation's first steps, and DFT finished it. No distortion of lower symmetry was looked for, except any that an order of spins or orbitals brings, so the crystal may be unstable against one.", "The values with spin–orbit coupling rest on a further run, with no atom moved and the spins started along c. All the others leave it out. In our tests on six compounds, our DFT code and VASP differed by 0.01 eV per atom on average in the coupling's effect on the formation energy.", "A label such as O1 counts that element's sites, in the structure's order.", "The formation energy is relative to rhombohedral Sb, trigonal Te and O₂ molecules.", "Our list of phases has no other structure of this formula, so none was compared.", "The relaxed crystal is itself among the listed phases, one from the Materials Project.", "Its gap is called direct or indirect in the zone of the magnetic cell, which is twice as large as the crystal's primitive cell and folds its bands.", "r²SCAN can choose the wrong magnetic order, or give one to a crystal that really has none."], "caution": "Some of these results are doubtful; see the notes after them.", "values": {"formation_energy_eV_per_atom": -1.093, "energy_above_hull_meV_per_atom": 74, "cohesive_energy_eV_per_atom": 3.77, "band_gap_eV": 0.35, "gap_is_direct": true, "least_direct_gap_eV": 0.35, "density_g_per_cm3": 5.66, "volume_Å3_per_atom": 15.46, "magnetic_order": "antiferromagnetic", "kind_of_order_is_decided_in_this_method": true, "net_moment_μB_per_formula_unit": 0.0, "formation_energy_with_spin_orbit_eV_per_atom": -1.075, "band_gap_with_spin_orbit_eV": 0.27, "dimensions_of_bonding": 3, "is_polar": false, "nearest_neighbours_Å": {"Te–O": 1.89, "Sb–O": 2.1}, "neighbours": {"Sb": "6 O at 2.10 Å [SbO₆ octahedron, angles 86 to 94°]", "Te": "4 O (2 at 1.89 and 2 at 2.15 Å, the nearest two 102° apart)", "O1": "3 Te at 2.15 Å", "O2": "1 Te at 1.89 Å and 1 Sb at 2.10 Å (Te–O–Sb 133°)"}, "lowest_mixture_of_other_formulas": [{"formula": "TeO2", "space_group": "P4_32_12", "share_of_atoms": 0.75, "formation_energy_eV_per_atom": -1.056, "structure_is_from": "the Materials Project"}, {"formula": "SbO2", "space_group": "C2/c", "share_of_atoms": 0.25, "formation_energy_eV_per_atom": -1.499, "structure_is_from": "the Materials Project"}], "energy_above_that_mixture_meV_per_atom": 74}, "structure": {"cell": {"a": 11.406}, "sites": [["Sb", "8a", 0, 0, 0], ["Te", "24d", 0.201, 0, 0.25], ["O", "16c", 0.1636, 0.1636, 0.1636], ["O", "48e", 0.0685, 0.1403, 0.597]], "relaxed_in": "r²SCAN", "before_relaxation": {"source": "a calculated one from the Materials Project", "space_group": "Ia-3", "cell": {"a": 11.46}, "sites": [["Sb", "8a", 0, 0, 0], ["Te", "24d", 0.2048, 0, 0.25], ["O", "16c", 0.1642, 0.1642, 0.1642], ["O", "48e", 0.0711, 0.1368, 0.6037]]}}, "notes_on_the_results": {"notes": ["The hull is built from a list of measured and predicted phases of these elements, in the same method. Most of those were relaxed by a learned potential and then loosely by DFT, which in a few left the potential's cell as it was. Unlike the crystal, the competing phases and elements weren't searched for opposed orders of spins that no one atom holds, which could lower some of them.", "Through its 6 O, Sb shares corners with 6 Te. Through its 4 O, Te shares corners with 2 Sb and 4 Te (Te–O–Te 119°).", "Each spin is spread over several atoms or lies between them. The spin density's absolute value adds up to 0.76 μB per formula unit, and the moments within atomic spheres, without their signs, to 0.46. The state that counts as parallel spins has a net moment of 0.72 μB per formula unit.", "Spin–orbit coupling changes the gap by at most a third, and on average narrows the direct gaps by under a third of the least one, so the bands are taken not to be inverted by it. Its band edges weren't searched for again with spin–orbit coupling, so its gap with that may be too wide.", "In r²SCAN, a gap as narrow as this crystal's is often half the real one, or less."]}, "run_times": {"relaxation_and_ground_state": ["The learned potential PET-MAD, first guess at the structure, which DFT may not use (48 atoms): 11 s on 4 vCPUs (Intel Xeon).", "Our DFT code, r²SCAN single point, 9 runs: from 8 s (48 atoms, 3×3×3 k-mesh, spin-polarised, light settings) to 68 s (96 atoms, 16 k-points, spin-polarised, light settings) on 16 vCPUs (Intel Xeon), summing to 4.5 min.", "Our DFT code, r²SCAN single point (48 atoms, 3×3×3 k-mesh, light settings): 18 s on 4 vCPUs (Intel Xeon).", "Our DFT code, r²SCAN relaxation, 2 runs (48 atoms, 4×4×4 k-mesh): 16 s (3 steps) and 55 s (spin-polarised, 7 steps) on 16 vCPUs (Intel Xeon).", "Our DFT code, r²SCAN single point, 5 runs (spin-polarised, light settings): from 21 s (48 atoms, 3×3×3 k-mesh) to 9.8 min (96 atoms, 16 k-points) on 4 vCPUs (Intel Xeon), summing to 18 min.", "Our DFT code, r²SCAN single point, 5 runs (96 atoms, spin-polarised): from 46 s (54 k-points) to 3.2 min (16 k-points, light settings) on 16 vCPUs (Intel Xeon), summing to 11 min.", "Our DFT code, r²SCAN single point with band energies, 3 runs (96 atoms, spin-polarised): from 76 s (3×3×3 k-mesh, bands at 8 k-points) to 2.8 min (54 k-points, bands at 28 k-points) on 16 vCPUs (Intel Xeon), summing to 6.8 min.", "Our DFT code, r²SCAN+SOC single point with band energies (96 atoms, 3×3×3 k-mesh, bands at 8 k-points): 6.0 h on 16 vCPUs (Intel Xeon).", "Together these used 103 vCPU-hours."]}}